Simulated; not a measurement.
{"formula": "K4As2O5", "space_group": "Cm", "property": "electric field gradients and quadrupole couplings", "method": {"name": "r²SCAN", "program": "dft", "known_error": "In our tests on 74 crystals, 83 quadrupole couplings of various elements lay typically 10% from the measured ones, and within 25% four times in five, though small ones can be far off."}, "notes": ["The gradients are for atoms at rest. Vzz is the tensor's principal value of largest size. A coupling is the size of eQVzz/h, for the isotope's tabulated quadrupole moment Q (Stone, IAEA, INDC(NDS)-0833, 2021). A site's number counts its element's sites in the structure's order.", "The remaining notes are on the crystal's structure and ground state.", "The gap in r²SCAN is typically 20 to 30% too narrow, by our tests."], "caution": "Some of these results are doubtful; see the notes after them.", "structure": {"cell": {"a": 9.324, "b": 6.254, "c": 7.38, "beta": 99.43}, "sites": [["K", "2a", 0, 0, 0], ["K", "2a", 0.0097, 0, 0.508], ["K", "2a", 0.3332, 0, 0.3473], ["K", "2a", 0.6633, 0, 0.641], ["As", "2a", 0.3703, 0, 0.8386], ["As", "2a", 0.6636, 0, 0.1904], ["O", "2a", 0.5651, 0, 0.9549], ["O", "4b", 0.0885, 0.2827, 0.2866], ["O", "4b", 0.3835, 0.2161, 0.6962]], "relaxed_in": "r²SCAN", "starting_structure": "a calculated one from the Open Quantum Materials Database"}, "values": {"sites": {"K1": {"Vzz_1e21_V_per_m2": 3.33, "asymmetry": 0.25, "isotope": "39K", "quadrupole_coupling_size_MHz": 4.86, "highest_NQR_line_MHz": 2.45}, "K2": {"Vzz_1e21_V_per_m2": 5.55, "asymmetry": 0.16, "isotope": "39K", "quadrupole_coupling_size_MHz": 8.09, "highest_NQR_line_MHz": 4.07}, "K3": {"Vzz_1e21_V_per_m2": -1.66, "asymmetry": 0.23, "isotope": "39K", "quadrupole_coupling_size_MHz": 2.43, "highest_NQR_line_MHz": 1.22}, "K4": {"Vzz_1e21_V_per_m2": -1.08, "asymmetry": 0.96, "isotope": "39K", "quadrupole_coupling_size_MHz": 1.57, "highest_NQR_line_MHz": 0.896}, "As1": {"Vzz_1e21_V_per_m2": -26.0, "asymmetry": 0.71, "Vzz_axis": "at 56° to its shortest bond (to O)", "isotope": "75As", "quadrupole_coupling_size_MHz": 195, "highest_NQR_line_MHz": 106}, "As2": {"Vzz_1e21_V_per_m2": -25.5, "asymmetry": 0.65, "Vzz_axis": "at 58° to its shortest bond (to O)", "isotope": "75As", "quadrupole_coupling_size_MHz": 192, "highest_NQR_line_MHz": 103}, "O1": {"Vzz_1e21_V_per_m2": 12.1, "asymmetry": 0.34, "isotope": "17O", "quadrupole_coupling_size_MHz": 7.46, "highest_NQR_line_MHz": 2.19}, "O2": {"Vzz_1e21_V_per_m2": 9.21, "asymmetry": 0.18, "isotope": "17O", "quadrupole_coupling_size_MHz": 5.7, "highest_NQR_line_MHz": 1.7}, "O3": {"Vzz_1e21_V_per_m2": 9.35, "asymmetry": 0.25, "isotope": "17O", "quadrupole_coupling_size_MHz": 5.79, "highest_NQR_line_MHz": 1.71}}}, "ground_state": {"method": "r²SCAN", "program": "dft", "energy_above_hull_meV_per_atom": 26, "magnetic_order": "none"}, "notes_on_the_results": {"notes": ["By Löwdin's projections, As1's p orbital along the axis of Vzz holds 1.08 electrons, and the two across it 0.66 each on average; As2's p orbital along the axis of Vzz holds 1.09 electrons, and the two across it 0.65 each on average. These counts move charge from anions to cations, so they compare only between sites with like neighbours, and to about 0.03 electron. In our tests such counts followed large changes of a gradient, but not always those of about 10%.", "Where the asymmetry is near 1, Vzz's sign and axis say little.", "The remaining notes are on the crystal's structure and ground state.", "Learned potentials relaxed some other structures of this formula and put them higher, and DFT didn't calculate them, so one may still be lower."]}, "run_times": {"this_property": ["r²SCAN single point with electric field gradients (11 atoms, 192 k-points): 27 s on 4 vCPUs (Intel Xeon).", "r²SCAN single point (11 atoms, 192 k-points): 37 s on 4 vCPUs (Intel Xeon).", "Together these used 4.3 vCPU-minutes."]}}